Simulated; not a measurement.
{"material": "amorphous Zr₅₅Hf₂₆Si₁₉ oxide", "family": "amorphous high-κ oxides", "design": {"base": "Zr", "second": "Hf", "second_percent": 26, "third": "Si", "third_percent": 19, "fourth": null, "fourth_percent": 0, "nitrogen": 0}, "nominal_atomic_percent": {"Hf": 8.67, "O": 66.67, "Si": 6.33, "Zr": 18.33}, "method": "One cell of this glass, which learned potentials quenched from the melt and DFT then relaxed. One cell's values scatter about the glass's. Springs kept the hot anions from pairing. So fast a quench leaves more disorder than a real glass has, and the composition may really crystallise or unmix. VASP then calculated the cells in r²SCAN+rVV10 at one k-point, without spin. A cell counts as relaxed if no force is over 0.15 eV/Å. A learned potential proposes how the ions follow a strain or a field, and directions in which it slides are pinned. That can leave one cell's modulus a fifth too high. The moduli are Voigt's averages, an upper bound. Neighbours are counted within 1.32 times the cation's usual distance to its three nearest anions, and their means are over the cations. The mean bond length averages each kind of bond's median. The formation energy is from the elements' crystals and molecules, whose runs had their own cutoff and k-meshes, with no correction. The electrons' responses are plain r²SCAN's. The spectrum is of independent electrons on a finer mesh, with the empty bands raised by HSE06's shift. Tauc's line is fitted where α is 30,000 to 200,000 per cm, and no gap is given where it ends well below the cells' lowest transitions. The index is at 633 nm, from ε∞ in a finite field, with that spectrum's dispersion.", "check_against_measurements": {"summary": "Against measurements on dense films and bulk glasses of oxides and oxynitrides, this method's mean error, and its root-mean-square error in a change, were: density 1% low and 5% (45 cases); Young's modulus 18% low and 21% (29 cases); index 1% high and 3% (34 cases); dielectric constant κ 3% low and 37% (76 cases); Tauc gap 13% low and 23% (31 cases, and 1 with no value). Over amorphous materials of all sorts, they were 1% high and 2% for 50 bond lengths, and 1% high and 13% for 53 coordination numbers. No formation energy or thermal conductivity was compared.", "properties": {"density": {"bar": "met", "least_change_taken_as_resolved": "12%"}, "Young's modulus": {"bar": "missed, with an error in a change of 21% (23% among films), against a bar of 11% and 64% for predicting no change", "least_change_taken_as_resolved": "26%"}, "refractive index": {"bar": "missed, with an error in a change of 4.1% among films, against a bar of 3.5% and 19% for predicting no change", "least_change_taken_as_resolved": "7%"}, "dielectric constant κ": {"bar": "missed, with an error in a change of 37% (45% among films), against a bar of 15% and 90% for predicting no change", "least_change_taken_as_resolved": "57%"}, "Tauc gap": {"bar": "missed, with an error in a change of 23%, against a bar of 9% and 39% for predicting no change", "least_change_taken_as_resolved": "26%"}, "mean bond length": {"bar": "missed, with an error in a change of 2.7% among films, against a bar of 2% and 22% for predicting no change", "least_change_taken_as_resolved": "4%"}, "mean coordination number": {"bar": "missed, with an error in a change of 13% (15% among films), against a bar of 10% and 69% for predicting no change", "least_change_taken_as_resolved": "17%"}}}, "known_limit": "In the comparison with measurements, five of nine films with much La or Zr had a calculated κ of 1.6 to 1.8 times the measured one, though two of LaLuO₃ had a third too little. So a rise in κ that comes from adding either may not be real.", "atoms_in_the_cell": {"Hf": 9, "O": 66, "Si": 6, "Zr": 18}, "density_g_per_cm3": 5.839, "youngs_modulus_gpa": 125.635, "mean_coordination": 5.758, "mean_bond_length_angstrom": 2.048, "formation_energy_ev_per_atom": -3.508, "static_dielectric_constant": 16.389, "refractive_index": 2.026, "tauc_gap_ev": 5.257, "bulk_modulus_gpa": 102.237, "shear_modulus_gpa": 48.501, "electronic_dielectric_constant": 3.982, "hse06_gap_between_levels_at_gamma_ev": 5.035, "failures": [], "structure_from_the_learned_potential": {"cubic_cell_side_angstrom": 10.839, "positions_angstrom": {"Hf": [[2.658, 10.032, 7.003], [7.976, 5.544, 10.693], [10.6, 4.226, 1.253], [4.803, 0.907, 9.842], [9.71, 7.683, 8.704], [3.475, 0.299, 4.278], [7.902, 2.661, 9.722], [0.48, 1.19, 1.875], [7.967, 0.511, 7.449]], "O": [[5.004, 0.219, 2.766], [9.533, 4.114, 10.138], [5.06, 7.567, 4.219], [7.115, 4.49, 8.995], [4.197, 9.773, 5.683], [2.054, 3.651, 4.561], [3.81, 2.493, 8.803], [9.703, 8.697, 1.501], [10.825, 7.791, 6.945], [5.587, 3.889, 6.506], [1.475, 3.087, 2.064], [6.454, 9.972, 7.337], [9.062, 2.669, 7.924], [6.597, 2.393, 2.926], [8.962, 5.311, 1.711], [0.893, 2.863, 8.814], [4.697, 1.852, 5.06], [3.366, 0.057, 0.466], [3.877, 4.329, 0.369], [9.053, 5.888, 7.866], [0.292, 4.632, 6.155], [9.86, 9.149, 4.691], [5.752, 10.013, 10.421], [3.607, 10.482, 8.776], [8.897, 0.846, 9.567], [3.172, 9.339, 3.132], [0.722, 0.556, 10.796], [7.964, 4.331, 5.45], [6.328, 8.784, 1.833], [5.573, 1.75, 0.726], [7.71, 7.28, 9.631], [0.934, 5.635, 8.527], [8.644, 9.31, 8.373], [3.303, 6.479, 5.596], [1.119, 10.485, 8.324], [10.5, 4.442, 3.53], [9.401, 6.599, 5.147], [2.602, 5.456, 2.755], [7.464, 1.444, 5.807], [9.874, 6.656, 10.598], [4.071, 7.313, 1.895], [6.496, 1.491, 8.772], [1.54, 9.854, 5.387], [2.686, 1.132, 6.348], [9.938, 0.393, 6.88], [5.1, 7.799, 8.531], [4.089, 3.281, 2.878], [6.186, 5.856, 0.826], [1.348, 4.822, 0.118], [1.05, 7.217, 4.763], [0.33, 8.611, 10.069], [2.796, 4.421, 7.286], [1.706, 0.858, 3.523], [7.311, 3.583, 0.529], [10.03, 0.176, 3.039], [6.751, 7.073, 6.57], [3.248, 8.264, 10.493], [7.963, 7.323, 3.183], [7.19, 9.65, 4.507], [10.659, 2.256, 5.028], [1.159, 7.284, 1.376], [3.375, 6.035, 9.465], [6.502, 4.948, 3.291], [2.57, 8.021, 7.859], [9.935, 2.422, 1.299], [7.572, 0.205, 1.863]], "Si": [[10.441, 7.79, 5.33], [0.409, 3.706, 4.805], [10.673, 7.808, 0.613], [6.256, 1.056, 2.083], [3.622, 7.561, 9.013], [2.608, 3.82, 3.016]], "Zr": [[1.985, 9.98, 10.081], [5.572, 3.902, 1.531], [10.662, 1.133, 8.724], [7.139, 5.257, 7.086], [0.017, 0.225, 4.929], [2.983, 7.345, 3.841], [10.296, 4.323, 8.111], [6.683, 8.878, 9.079], [4.455, 9.395, 1.471], [1.697, 6.241, 6.67], [8.395, 9.478, 2.866], [8.605, 5.456, 3.771], [2.802, 6.184, 0.709], [2.524, 4.106, 9.351], [6.004, 8.724, 5.668], [3.804, 2.808, 6.721], [6.512, 2.858, 4.911], [6.103, 6.927, 2.601]]}}, "structure_relaxed_by_dft": {"cubic_cell_side_angstrom": 10.835, "positions_angstrom": {"Hf": [[2.663, 10.016, 6.987], [7.965, 5.54, 10.69], [10.592, 4.242, 1.255], [4.793, 0.905, 9.826], [9.705, 7.672, 8.701], [3.469, 0.299, 4.265], [7.911, 2.639, 9.751], [0.463, 1.196, 1.871], [7.958, 0.529, 7.43]], "O": [[5.003, 0.219, 2.745], [9.524, 4.112, 10.152], [5.066, 7.587, 4.216], [7.118, 4.471, 9.002], [4.207, 9.776, 5.673], [2.061, 3.657, 4.569], [3.804, 2.474, 8.779], [9.711, 8.688, 1.509], [10.825, 7.785, 6.946], [5.56, 3.899, 6.507], [1.459, 3.093, 2.067], [6.451, 9.977, 7.331], [9.061, 2.657, 7.939], [6.601, 2.39, 2.917], [8.942, 5.307, 1.72], [0.894, 2.863, 8.829], [4.691, 1.857, 5.052], [3.368, 0.068, 0.445], [3.871, 4.295, 0.343], [9.035, 5.879, 7.884], [0.288, 4.625, 6.167], [9.874, 9.14, 4.682], [5.732, 10.001, 10.426], [3.617, 10.47, 8.756], [8.905, 0.827, 9.569], [3.175, 9.342, 3.12], [0.711, 0.541, 10.795], [7.942, 4.346, 5.462], [6.342, 8.777, 1.836], [5.579, 1.746, 0.71], [7.713, 7.286, 9.643], [0.92, 5.647, 8.534], [8.647, 9.299, 8.352], [3.315, 6.519, 5.614], [1.13, 10.476, 8.313], [10.508, 4.463, 3.535], [9.398, 6.588, 5.158], [2.627, 5.449, 2.752], [7.454, 1.478, 5.8], [9.869, 6.639, 10.608], [4.075, 7.319, 1.897], [6.505, 1.482, 8.774], [1.557, 9.83, 5.358], [2.672, 1.116, 6.316], [9.938, 0.394, 6.869], [5.107, 7.797, 8.527], [4.078, 3.241, 2.861], [6.166, 5.849, 0.822], [1.352, 4.831, 0.121], [1.046, 7.193, 4.752], [0.329, 8.6, 10.066], [2.783, 4.432, 7.293], [1.701, 0.862, 3.511], [7.309, 3.586, 0.543], [10.016, 0.186, 3.039], [6.769, 7.099, 6.592], [3.247, 8.259, 10.488], [7.953, 7.316, 3.197], [7.212, 9.674, 4.511], [10.655, 2.257, 5.008], [1.166, 7.276, 1.384], [3.384, 6.029, 9.467], [6.48, 4.936, 3.294], [2.564, 8.018, 7.868], [9.918, 2.433, 1.295], [7.575, 0.204, 1.841]], "Si": [[10.442, 7.78, 5.328], [0.41, 3.712, 4.812], [10.673, 7.796, 0.614], [6.261, 1.056, 2.072], [3.628, 7.557, 9.013], [2.608, 3.813, 3.013]], "Zr": [[1.98, 9.972, 10.068], [5.561, 3.891, 1.521], [10.66, 1.123, 8.721], [7.113, 5.26, 7.1], [0.022, 0.221, 4.925], [2.981, 7.37, 3.853], [10.292, 4.319, 8.131], [6.692, 8.881, 9.077], [4.471, 9.392, 1.449], [1.699, 6.239, 6.679], [8.391, 9.474, 2.862], [8.603, 5.454, 3.778], [2.807, 6.185, 0.714], [2.539, 4.093, 9.362], [6.016, 8.733, 5.667], [3.775, 2.813, 6.692], [6.489, 2.883, 4.894], [6.097, 6.914, 2.604]]}}, "run_times": ["melt and quench on the learned potential PET-MAD-S 1.6 (with VASP's single points, to correct its pressure), 6 runs (99 to 102 atoms): 3,391 to 7,772 s each on 4 vCPUs (AMD EPYC, Intel Xeon).", "r²SCAN+rVV10 relaxation in VASP, 6 runs (99 to 102 atoms): 295 to 782 s each on 16 vCPUs (AMD EPYC, Intel Xeon).", "r²SCAN response to a field in VASP, 4 runs (99 to 102 atoms): 1,091 to 1,651 s each on 16 vCPUs (AMD EPYC, Intel Xeon).", "r²SCAN+rVV10 force constants in VASP, 4 runs (99 to 102 atoms): 501 to 685 s each on 16 vCPUs (AMD EPYC, Intel Xeon).", "r²SCAN+rVV10 elastic constants in VASP, with no result: 1,414 s on 16 vCPUs (AMD EPYC).", "HSE06 levels in VASP, 4 runs (99 to 102 atoms): 163 to 254 s each on 16 vCPUs (AMD EPYC, Intel Xeon).", "r²SCAN optical spectrum in VASP, 4 runs (99 to 102 atoms): 441 to 817 s each on 16 vCPUs (AMD EPYC, Intel Xeon).", "r²SCAN+rVV10 elastic constants in VASP, 5 runs (99 to 102 atoms): 765 to 1,348 s each on 16 vCPUs (AMD EPYC, Intel Xeon)."]}